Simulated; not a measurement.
{"formula": "HoHTe", "space_group": "P-6m2", "property": "Bader charges", "method": {"name": "r²SCAN, with Bader's analysis of the density", "program": "our DFT code", "known_error": "In our tests on ten compounds of lanthanides with 4f in the core, our DFT code's charge on the lanthanide was 0.03 to 0.08 e higher than VASP's, and no other element's differed by more."}, "notes": ["A Bader charge is not an oxidation state: in a salt it's usually smaller, and in an alloy it also counts how the atoms share the space.", "Our own script averages the atoms' charges, and gives any maximum of the density on a bond between two like atoms of a non-metal or metalloid to those atoms.", "The values leave out spin–orbit coupling.", "The remaining notes are on the crystal's structure and ground state.", "Ho is calculated as trivalent, with its 4f electrons held in the core, so their moment and levels are left out. Its PAW file is pslibrary's, regenerated with an added f projector that was set by agreement with VASP.", "The gap in r²SCAN is typically 20 to 30% too narrow, by our tests.", "With spin–orbit coupling a gap in r²SCAN is usually too narrow, so it needn't be nearer the real one than the gap without.", "The ground state's values with spin–orbit coupling are our DFT code's without it, plus the changes that VASP finds in r²SCAN, since our DFT code can't add it with our PAW files that hold 4f electrons in the core."], "caution": "The crystal's structure or ground state is in some doubt; see the notes after the results.", "values": {"mean_charges_e": {"Ho": 1.77, "H": -0.63, "Te": -1.14}, "mean_basin_volumes_Å3": {"Ho": 15.6, "H": 8.2, "Te": 33.6}}, "structure": {"cell": {"a": 3.973, "c": 4.197}, "sites": [["Ho", "1a", 0, 0, 0], ["H", "1c", "1/3", "2/3", 0], ["Te", "1f", "2/3", "1/3", 0.5]], "relaxed_in": "r²SCAN", "starting_structure": "a calculated one from the Alexandria database"}, "ground_state": {"method": "r²SCAN", "program": "our DFT code", "energy_above_hull_meV_per_atom": 0, "magnetic_order_without_4f_moments": "none"}, "notes_on_the_results": {"notes": ["The remaining notes are on the crystal's structure and ground state.", "The ground state's band edges weren't searched for again with spin–orbit coupling, so its gap with that may be too wide."]}, "run_times": {"this_property": ["Our DFT code, r²SCAN single point with Bader charges (3 atoms, 900 k-points): 3 s on 4 vCPUs (AMD EPYC)."]}}